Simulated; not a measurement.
{"series": "A molecule breaks one of a surface atom's bonds (the etchant: HF; the surface: β-Si₃N₄(0001) with 6.0 NH₂ and 6.0 NH per nm²; the site: 1; the bond: to *NH (a back bond); the atom's end groups: (NH₂); the atom's bonds to the solid: 3)", "what_changes": "the proton's relay", "about": "These values are gathered from the members' own records, and the series may have further members that aren't given here. A pair of members is compared in the methods that have both. The methods disagree on it if two put it in opposite orders, each by more than any stated margin, and it's otherwise too close to tell if one is within that margin. Signs are counted likewise. A percentage is null where the mean size is within the margin. Agreement between methods doesn't show that they're right.", "quantities": [{"quantity": "the barrier from the lowest earlier minimum on the surface to the saddle, in eV", "methods_and_checks": ["Plane-wave PAW DFT on slabs in the DFT code, with no zero-point terms. A learned potential proposed the structures, r²SCAN+rVV10 converged them, and any other method is a single point on those. Where 17 saddles from the same search were set against experiments, mostly for small molecules on silicon and metals, r²SCAN+rVV10's energy from the gas was off by 0.38 eV on average (70% of their mean size), and too low in 16. Against seven measured activation energies of eliminations from silanes, halodisilanes and germanes in the gas, r²SCAN+rVV10 with zero-point terms was off by 0.18 eV on average (8%), and missed our mark on the changes between like reactions (0.28 eV off, or about 100% of their mean size). On those molecules ωB97M-V (7%) and CCSD(T) (5%) met our marks. The highest step of one atom's removal didn't predict the measured activation energies of eight whole etches of Si and SiO₂, and missed our mark. Three of those, all by halogens or their atoms, had a stage for which no path to a stable product was found, and the other five were off by 0.8 eV on average (about 80%). RPBE has no dispersion term, so can put a state that dispersion binds, as it does a large adsorbed molecule, far too high. The methods' agreement is therefore also counted without it. A value “on a cluster” is a hybrid's on the slab, corrected to the named method on a cluster that is cut from it, and so isn't independent of that hybrid's."], "members": [{"member": "HF", "note": "Only a part of the step has a saddle. The bond may stay as a dative one, so this is an addition across it. In its adsorbed complex a proton is shared or has passed to a base."}, {"member": "H₂O", "note": "Its own record lists a doubt. The bond may stay as a dative one, so this is an addition across it.", "r²SCAN+rVV10": 1.31, "CCSD(T) on a cluster": 1.5, "HSE06-D3(BJ)": 1.36, "rev-vdW-DF2": 1.27, "RPBE": 1.51, "ωB97M-V": 1.42}, {"member": "NH₃", "note": "Its own record lists a doubt. The bond may stay as a dative one, so this is an addition across it.", "r²SCAN+rVV10": 1.47, "CCSD(T) on a cluster": 1.68, "HSE06-D3(BJ)": 1.61, "rev-vdW-DF2": 1.49, "RPBE": 1.81, "ωB97M-V": 1.61}, {"member": "a group of the surface", "note": "Its own record lists a doubt. The bond may stay as a dative one, so this is an addition across it.", "r²SCAN+rVV10": 1.3, "CCSD(T) on a cluster": 1.39, "HSE06-D3(BJ)": 1.42, "rev-vdW-DF2": 1.33, "RPBE": 1.66, "ωB97M-V": 1.29}, {"member": "none", "note": "Only a part of the step has a saddle. The bond may stay as a dative one, so this is an addition across it."}], "agreement": {"margin": 0.03, "all methods but CCSD(T) on a cluster and RPBE": {"on_each_member's_sign": {"agree": 3, "disagree": 0}, "on_each_pair's_order": {"agree": 2, "disagree": 1}}, "all methods": {"on_each_member's_sign": {"agree": 3, "disagree": 0}, "on_each_pair's_order": {"agree": 2, "disagree": 1}}, "HSE06-D3(BJ) against r²SCAN+rVV10": {"on_each_member's_sign": {"agree": 3, "disagree": 0}, "on_each_pair's_order": {"agree": 2, "disagree": 0, "too_close_to_tell": 1}, "mean_difference": 0.103, "mean_absolute_difference_as_percent_of_the_mean_size": 7.6, "mean_absolute_difference_in_changes_between_members_as_percent_of_their_mean_size": 52.9}, "rev-vdW-DF2 against r²SCAN+rVV10": {"on_each_member's_sign": {"agree": 3, "disagree": 0}, "on_each_pair's_order": {"agree": 2, "disagree": 0, "too_close_to_tell": 1}, "mean_difference": 0.00333, "mean_absolute_difference_as_percent_of_the_mean_size": 2.2, "mean_absolute_difference_in_changes_between_members_as_percent_of_their_mean_size": 41.2}, "ωB97M-V against r²SCAN+rVV10": {"on_each_member's_sign": {"agree": 3, "disagree": 0}, "on_each_pair's_order": {"agree": 2, "disagree": 0, "too_close_to_tell": 1}, "mean_difference": 0.08, "mean_absolute_difference_as_percent_of_the_mean_size": 6.4, "mean_absolute_difference_in_changes_between_members_as_percent_of_their_mean_size": 88.2}, "CCSD(T) on a cluster against r²SCAN+rVV10": {"on_each_member's_sign": {"agree": 3, "disagree": 0}, "on_each_pair's_order": {"agree": 2, "disagree": 0, "too_close_to_tell": 1}, "mean_difference": 0.163, "mean_absolute_difference_as_percent_of_the_mean_size": 12.0, "mean_absolute_difference_in_changes_between_members_as_percent_of_their_mean_size": 70.6}, "RPBE against r²SCAN+rVV10": {"on_each_member's_sign": {"agree": 3, "disagree": 0}, "on_each_pair's_order": {"agree": 2, "disagree": 0, "too_close_to_tell": 1}, "mean_difference": 0.3, "mean_absolute_difference_as_percent_of_the_mean_size": 22.1, "mean_absolute_difference_in_changes_between_members_as_percent_of_their_mean_size": 94.1}}}, {"quantity": "the largest rise on the whole way from the reactants to the products, any desorption included, in eV", "methods_and_checks": ["Plane-wave PAW DFT on slabs in the DFT code, with no zero-point terms. A learned potential proposed the structures, r²SCAN+rVV10 converged them, and any other method is a single point on those. Where 17 saddles from the same search were set against experiments, mostly for small molecules on silicon and metals, r²SCAN+rVV10's energy from the gas was off by 0.38 eV on average (70% of their mean size), and too low in 16. Against seven measured activation energies of eliminations from silanes, halodisilanes and germanes in the gas, r²SCAN+rVV10 with zero-point terms was off by 0.18 eV on average (8%), and missed our mark on the changes between like reactions (0.28 eV off, or about 100% of their mean size). On those molecules ωB97M-V (7%) and CCSD(T) (5%) met our marks. The highest step of one atom's removal didn't predict the measured activation energies of eight whole etches of Si and SiO₂, and missed our mark. Three of those, all by halogens or their atoms, had a stage for which no path to a stable product was found, and the other five were off by 0.8 eV on average (about 80%). RPBE has no dispersion term, so can put a state that dispersion binds, as it does a large adsorbed molecule, far too high. The methods' agreement is therefore also counted without it. A value “on a cluster” is a hybrid's on the slab, corrected to the named method on a cluster that is cut from it, and so isn't independent of that hybrid's."], "members": [{"member": "HF", "note": "Its value was withheld. The bond may stay as a dative one, so this is an addition across it. In its adsorbed complex a proton is shared or has passed to a base."}, {"member": "H₂O", "note": "Its own record lists a doubt. The bond may stay as a dative one, so this is an addition across it. It includes the relay's own desorption. In r²SCAN+rVV10 its surface after the step lies 0.30 eV above the lowest product found, so a better way to the gas may need up to that much less.", "r²SCAN+rVV10": 2.0, "CCSD(T) on a cluster": 2.04, "HSE06-D3(BJ)": 1.99, "rev-vdW-DF2": 1.91, "RPBE": 1.72, "ωB97M-V": 2.0}, {"member": "NH₃", "note": "Its own record lists a doubt. The bond may stay as a dative one, so this is an addition across it.", "r²SCAN+rVV10": 1.47, "CCSD(T) on a cluster": 1.68, "HSE06-D3(BJ)": 1.61, "rev-vdW-DF2": 1.49, "RPBE": 1.81, "ωB97M-V": 1.61}, {"member": "a group of the surface", "note": "Its own record lists a doubt. The bond may stay as a dative one, so this is an addition across it.", "r²SCAN+rVV10": 1.3, "CCSD(T) on a cluster": 1.39, "HSE06-D3(BJ)": 1.42, "rev-vdW-DF2": 1.33, "RPBE": 1.66, "ωB97M-V": 1.29}, {"member": "none", "note": "Only a part of the step has a saddle. The bond may stay as a dative one, so this is an addition across it."}], "agreement": {"margin": 0.03, "all methods but CCSD(T) on a cluster and RPBE": {"on_each_member's_sign": {"agree": 3, "disagree": 0}, "on_each_pair's_order": {"agree": 3, "disagree": 0}}, "all methods": {"on_each_member's_sign": {"agree": 3, "disagree": 0}, "on_each_pair's_order": {"agree": 2, "disagree": 1}}, "HSE06-D3(BJ) against r²SCAN+rVV10": {"on_each_member's_sign": {"agree": 3, "disagree": 0}, "on_each_pair's_order": {"agree": 3, "disagree": 0}, "mean_difference": 0.0833, "mean_absolute_difference_as_percent_of_the_mean_size": 5.7, "mean_absolute_difference_in_changes_between_members_as_percent_of_their_mean_size": 21.4}, "rev-vdW-DF2 against r²SCAN+rVV10": {"on_each_member's_sign": {"agree": 3, "disagree": 0}, "on_each_pair's_order": {"agree": 3, "disagree": 0}, "mean_difference": -0.0133, "mean_absolute_difference_as_percent_of_the_mean_size": 2.9, "mean_absolute_difference_in_changes_between_members_as_percent_of_their_mean_size": 17.1}, "ωB97M-V against r²SCAN+rVV10": {"on_each_member's_sign": {"agree": 3, "disagree": 0}, "on_each_pair's_order": {"agree": 3, "disagree": 0}, "mean_difference": 0.0433, "mean_absolute_difference_as_percent_of_the_mean_size": 3.1, "mean_absolute_difference_in_changes_between_members_as_percent_of_their_mean_size": 21.4}, "CCSD(T) on a cluster against r²SCAN+rVV10": {"on_each_member's_sign": {"agree": 3, "disagree": 0}, "on_each_pair's_order": {"agree": 3, "disagree": 0}, "mean_difference": 0.113, "mean_absolute_difference_as_percent_of_the_mean_size": 7.1, "mean_absolute_difference_in_changes_between_members_as_percent_of_their_mean_size": 24.3}, "RPBE against r²SCAN+rVV10": {"on_each_member's_sign": {"agree": 3, "disagree": 0}, "on_each_pair's_order": {"agree": 2, "disagree": 1}, "mean_difference": 0.14, "mean_absolute_difference_as_percent_of_the_mean_size": 20.5, "mean_absolute_difference_in_changes_between_members_as_percent_of_their_mean_size": 91.4}}}, {"quantity": "the saddle's energy from the gas, in eV", "methods_and_checks": ["Plane-wave PAW DFT on slabs in the DFT code, with no zero-point terms. A learned potential proposed the structures, r²SCAN+rVV10 converged them, and any other method is a single point on those. Where 17 saddles from the same search were set against experiments, mostly for small molecules on silicon and metals, r²SCAN+rVV10's energy from the gas was off by 0.38 eV on average (70% of their mean size), and too low in 16. Against seven measured activation energies of eliminations from silanes, halodisilanes and germanes in the gas, r²SCAN+rVV10 with zero-point terms was off by 0.18 eV on average (8%), and missed our mark on the changes between like reactions (0.28 eV off, or about 100% of their mean size). On those molecules ωB97M-V (7%) and CCSD(T) (5%) met our marks. The highest step of one atom's removal didn't predict the measured activation energies of eight whole etches of Si and SiO₂, and missed our mark. Three of those, all by halogens or their atoms, had a stage for which no path to a stable product was found, and the other five were off by 0.8 eV on average (about 80%). RPBE has no dispersion term, so can put a state that dispersion binds, as it does a large adsorbed molecule, far too high. The methods' agreement is therefore also counted without it. A value “on a cluster” is a hybrid's on the slab, corrected to the named method on a cluster that is cut from it, and so isn't independent of that hybrid's."], "members": [{"member": "HF", "note": "Only a part of the step has a saddle. The bond may stay as a dative one, so this is an addition across it. In its adsorbed complex a proton is shared or has passed to a base."}, {"member": "H₂O", "note": "Its own record lists a doubt. The bond may stay as a dative one, so this is an addition across it.", "r²SCAN+rVV10": -0.19, "CCSD(T) on a cluster": 0.22, "HSE06-D3(BJ)": -0.01, "rev-vdW-DF2": -0.09, "RPBE": 0.83, "ωB97M-V": 0.12}, {"member": "NH₃", "note": "Its own record lists a doubt. The bond may stay as a dative one, so this is an addition across it.", "r²SCAN+rVV10": 0.22, "CCSD(T) on a cluster": 0.62, "HSE06-D3(BJ)": 0.42, "rev-vdW-DF2": 0.32, "RPBE": 1.18, "ωB97M-V": 0.5}, {"member": "a group of the surface", "note": "Its own record lists a doubt. The bond may stay as a dative one, so this is an addition across it.", "r²SCAN+rVV10": 0.5, "CCSD(T) on a cluster": 0.75, "HSE06-D3(BJ)": 0.7, "rev-vdW-DF2": 0.59, "RPBE": 1.16, "ωB97M-V": 0.62}, {"member": "none", "note": "Only a part of the step has a saddle. The bond may stay as a dative one, so this is an addition across it."}], "agreement": {"margin": 0.03, "all methods but CCSD(T) on a cluster and RPBE": {"on_each_member's_sign": {"agree": 2, "disagree": 1}, "on_each_pair's_order": {"agree": 3, "disagree": 0}}, "all methods": {"on_each_member's_sign": {"agree": 2, "disagree": 1}, "on_each_pair's_order": {"agree": 2, "disagree": 0, "too_close_to_tell": 1}}, "HSE06-D3(BJ) against r²SCAN+rVV10": {"on_each_member's_sign": {"agree": 2, "disagree": 0, "too_close_to_tell": 1}, "on_each_pair's_order": {"agree": 3, "disagree": 0}, "mean_difference": 0.193, "mean_absolute_difference_as_percent_of_the_mean_size": 63.7, "mean_absolute_difference_in_changes_between_members_as_percent_of_their_mean_size": 2.9}, "rev-vdW-DF2 against r²SCAN+rVV10": {"on_each_member's_sign": {"agree": 3, "disagree": 0}, "on_each_pair's_order": {"agree": 3, "disagree": 0}, "mean_difference": 0.0967, "mean_absolute_difference_as_percent_of_the_mean_size": 31.9, "mean_absolute_difference_in_changes_between_members_as_percent_of_their_mean_size": 1.4}, "ωB97M-V against r²SCAN+rVV10": {"on_each_member's_sign": {"agree": 2, "disagree": 1}, "on_each_pair's_order": {"agree": 3, "disagree": 0}, "mean_difference": 0.237, "mean_absolute_difference_as_percent_of_the_mean_size": 78.0, "mean_absolute_difference_in_changes_between_members_as_percent_of_their_mean_size": 27.5}, "CCSD(T) on a cluster against r²SCAN+rVV10": {"on_each_member's_sign": {"agree": 2, "disagree": 1}, "on_each_pair's_order": {"agree": 3, "disagree": 0}, "mean_difference": 0.353, "mean_absolute_difference_as_percent_of_the_mean_size": 116.5, "mean_absolute_difference_in_changes_between_members_as_percent_of_their_mean_size": 23.2}, "RPBE against r²SCAN+rVV10": {"on_each_member's_sign": {"agree": 2, "disagree": 1}, "on_each_pair's_order": {"agree": 2, "disagree": 0, "too_close_to_tell": 1}, "mean_difference": 0.88, "mean_absolute_difference_as_percent_of_the_mean_size": 290.1, "mean_absolute_difference_in_changes_between_members_as_percent_of_their_mean_size": 52.2}}}, {"quantity": "the adsorption energy, in eV", "methods_and_checks": ["Plane-wave PAW DFT on slabs in the DFT code, with no zero-point terms. A learned potential proposed the structures, r²SCAN+rVV10 converged them, and any other method is a single point on those. Where 17 saddles from the same search were set against experiments, mostly for small molecules on silicon and metals, r²SCAN+rVV10's energy from the gas was off by 0.38 eV on average (70% of their mean size), and too low in 16. Against seven measured activation energies of eliminations from silanes, halodisilanes and germanes in the gas, r²SCAN+rVV10 with zero-point terms was off by 0.18 eV on average (8%), and missed our mark on the changes between like reactions (0.28 eV off, or about 100% of their mean size). On those molecules ωB97M-V (7%) and CCSD(T) (5%) met our marks. The highest step of one atom's removal didn't predict the measured activation energies of eight whole etches of Si and SiO₂, and missed our mark. Three of those, all by halogens or their atoms, had a stage for which no path to a stable product was found, and the other five were off by 0.8 eV on average (about 80%). RPBE has no dispersion term, so can put a state that dispersion binds, as it does a large adsorbed molecule, far too high. The methods' agreement is therefore also counted without it. A value “on a cluster” is a hybrid's on the slab, corrected to the named method on a cluster that is cut from it, and so isn't independent of that hybrid's."], "members": [{"member": "HF", "note": "Its own record lists a doubt. The bond may stay as a dative one, so this is an addition across it. In its adsorbed complex a proton is shared or has passed to a base.", "r²SCAN+rVV10": -1.68, "CCSD(T) on a cluster": -1.31, "HSE06-D3(BJ)": -1.53, "rev-vdW-DF2": -1.58, "RPBE": -0.99, "ωB97M-V": -1.42}, {"member": "H₂O", "note": "Its own record lists a doubt. The bond may stay as a dative one, so this is an addition across it.", "r²SCAN+rVV10": -1.5, "CCSD(T) on a cluster": -1.28, "HSE06-D3(BJ)": -1.37, "rev-vdW-DF2": -1.36, "RPBE": -0.67, "ωB97M-V": -1.31}, {"member": "NH₃", "note": "Its own record lists a doubt. The bond may stay as a dative one, so this is an addition across it.", "r²SCAN+rVV10": -1.25, "CCSD(T) on a cluster": -1.06, "HSE06-D3(BJ)": -1.19, "rev-vdW-DF2": -1.16, "RPBE": -0.63, "ωB97M-V": -1.11}, {"member": "a group of the surface", "note": "Its own record lists a doubt. The bond may stay as a dative one, so this is an addition across it.", "r²SCAN+rVV10": -0.8, "CCSD(T) on a cluster": -0.64, "HSE06-D3(BJ)": -0.72, "rev-vdW-DF2": -0.73, "RPBE": -0.5, "ωB97M-V": -0.68}, {"member": "none", "note": "Its own record lists a doubt. The bond may stay as a dative one, so this is an addition across it.", "r²SCAN+rVV10": -0.8, "CCSD(T) on a cluster": -0.63, "HSE06-D3(BJ)": -0.72, "rev-vdW-DF2": -0.73, "RPBE": -0.5, "ωB97M-V": -0.67}], "agreement": {"margin": 0.03, "all methods but CCSD(T) on a cluster and RPBE": {"on_each_member's_sign": {"agree": 5, "disagree": 0}, "on_each_pair's_order": {"agree": 9, "disagree": 0, "too_close_to_tell": 1}}, "all methods": {"on_each_member's_sign": {"agree": 5, "disagree": 0}, "on_each_pair's_order": {"agree": 8, "disagree": 0, "too_close_to_tell": 2}}, "HSE06-D3(BJ) against r²SCAN+rVV10": {"on_each_member's_sign": {"agree": 5, "disagree": 0}, "on_each_pair's_order": {"agree": 9, "disagree": 0, "too_close_to_tell": 1}, "mean_difference": 0.1, "mean_absolute_difference_as_percent_of_the_mean_size": 8.3, "mean_absolute_difference_in_changes_between_members_as_percent_of_their_mean_size": 9.3}, "rev-vdW-DF2 against r²SCAN+rVV10": {"on_each_member's_sign": {"agree": 5, "disagree": 0}, "on_each_pair's_order": {"agree": 9, "disagree": 0, "too_close_to_tell": 1}, "mean_difference": 0.094, "mean_absolute_difference_as_percent_of_the_mean_size": 7.8, "mean_absolute_difference_in_changes_between_members_as_percent_of_their_mean_size": 6.9}, "ωB97M-V against r²SCAN+rVV10": {"on_each_member's_sign": {"agree": 5, "disagree": 0}, "on_each_pair's_order": {"agree": 9, "disagree": 0, "too_close_to_tell": 1}, "mean_difference": 0.168, "mean_absolute_difference_as_percent_of_the_mean_size": 13.9, "mean_absolute_difference_in_changes_between_members_as_percent_of_their_mean_size": 13.8}, "CCSD(T) on a cluster against r²SCAN+rVV10": {"on_each_member's_sign": {"agree": 5, "disagree": 0}, "on_each_pair's_order": {"agree": 8, "disagree": 0, "too_close_to_tell": 2}, "mean_difference": 0.222, "mean_absolute_difference_as_percent_of_the_mean_size": 18.4, "mean_absolute_difference_in_changes_between_members_as_percent_of_their_mean_size": 19.1}, "RPBE against r²SCAN+rVV10": {"on_each_member's_sign": {"agree": 5, "disagree": 0}, "on_each_pair's_order": {"agree": 9, "disagree": 0, "too_close_to_tell": 1}, "mean_difference": 0.548, "mean_absolute_difference_as_percent_of_the_mean_size": 45.4, "mean_absolute_difference_in_changes_between_members_as_percent_of_their_mean_size": 58.9}}}, {"quantity": "the reaction energy, in eV", "methods_and_checks": ["Plane-wave PAW DFT on slabs in the DFT code, with no zero-point terms. A learned potential proposed the structures, r²SCAN+rVV10 converged them, and any other method is a single point on those. Where 17 saddles from the same search were set against experiments, mostly for small molecules on silicon and metals, r²SCAN+rVV10's energy from the gas was off by 0.38 eV on average (70% of their mean size), and too low in 16. Against seven measured activation energies of eliminations from silanes, halodisilanes and germanes in the gas, r²SCAN+rVV10 with zero-point terms was off by 0.18 eV on average (8%), and missed our mark on the changes between like reactions (0.28 eV off, or about 100% of their mean size). On those molecules ωB97M-V (7%) and CCSD(T) (5%) met our marks. The highest step of one atom's removal didn't predict the measured activation energies of eight whole etches of Si and SiO₂, and missed our mark. Three of those, all by halogens or their atoms, had a stage for which no path to a stable product was found, and the other five were off by 0.8 eV on average (about 80%). RPBE has no dispersion term, so can put a state that dispersion binds, as it does a large adsorbed molecule, far too high. The methods' agreement is therefore also counted without it. A value “on a cluster” is a hybrid's on the slab, corrected to the named method on a cluster that is cut from it, and so isn't independent of that hybrid's. A relay comes back unchanged, so it can't change this energy. Any differences here only show which forms of the surface and the product each case's search found."], "members": [{"member": "HF", "note": "Its own record lists a doubt. The bond may stay as a dative one, so this is an addition across it. In its adsorbed complex a proton is shared or has passed to a base. It's to the lowest product found. The path's own product lies 0.59 eV lower in r²SCAN+rVV10, but is clearly another equation's.", "r²SCAN+rVV10": 0.2, "CCSD(T) on a cluster": 0.38, "HSE06-D3(BJ)": 0.38, "rev-vdW-DF2": 0.3, "RPBE": 0.87, "ωB97M-V": 0.33}, {"member": "H₂O", "note": "Its own record lists a doubt. The bond may stay as a dative one, so this is an addition across it. It's to the lowest product found. The path's own is +0.50 eV in r²SCAN+rVV10.", "r²SCAN+rVV10": 0.2, "CCSD(T) on a cluster": 0.38, "HSE06-D3(BJ)": 0.38, "rev-vdW-DF2": 0.3, "RPBE": 0.87, "ωB97M-V": 0.33}, {"member": "NH₃", "note": "Its own record lists a doubt. The bond may stay as a dative one, so this is an addition across it.", "r²SCAN+rVV10": 0.2, "CCSD(T) on a cluster": 0.38, "HSE06-D3(BJ)": 0.38, "rev-vdW-DF2": 0.3, "RPBE": 0.87, "ωB97M-V": 0.33}, {"member": "a group of the surface", "note": "Its own record lists a doubt. The bond may stay as a dative one, so this is an addition across it.", "r²SCAN+rVV10": 0.22, "CCSD(T) on a cluster": 0.41, "HSE06-D3(BJ)": 0.41, "rev-vdW-DF2": 0.33, "RPBE": 0.87, "ωB97M-V": 0.35}, {"member": "none", "note": "Its own record lists a doubt. The bond may stay as a dative one, so this is an addition across it.", "r²SCAN+rVV10": 0.2, "CCSD(T) on a cluster": 0.38, "HSE06-D3(BJ)": 0.38, "rev-vdW-DF2": 0.3, "RPBE": 0.87, "ωB97M-V": 0.33}], "agreement": {"margin": 0.03, "all methods but CCSD(T) on a cluster and RPBE": {"on_each_member's_sign": {"agree": 5, "disagree": 0}, "on_each_pair's_order": {"agree": 0, "disagree": 0, "too_close_to_tell": 10}}, "all methods": {"on_each_member's_sign": {"agree": 5, "disagree": 0}, "on_each_pair's_order": {"agree": 0, "disagree": 0, "too_close_to_tell": 10}}, "HSE06-D3(BJ) against r²SCAN+rVV10": {"on_each_member's_sign": {"agree": 5, "disagree": 0}, "on_each_pair's_order": {"agree": 0, "disagree": 0, "too_close_to_tell": 10}, "mean_difference": 0.182, "mean_absolute_difference_as_percent_of_the_mean_size": 89.2, "mean_absolute_difference_in_changes_between_members_as_percent_of_their_mean_size": null}, "rev-vdW-DF2 against r²SCAN+rVV10": {"on_each_member's_sign": {"agree": 5, "disagree": 0}, "on_each_pair's_order": {"agree": 0, "disagree": 0, "too_close_to_tell": 10}, "mean_difference": 0.102, "mean_absolute_difference_as_percent_of_the_mean_size": 50.0, "mean_absolute_difference_in_changes_between_members_as_percent_of_their_mean_size": null}, "ωB97M-V against r²SCAN+rVV10": {"on_each_member's_sign": {"agree": 5, "disagree": 0}, "on_each_pair's_order": {"agree": 0, "disagree": 0, "too_close_to_tell": 10}, "mean_difference": 0.13, "mean_absolute_difference_as_percent_of_the_mean_size": 63.7, "mean_absolute_difference_in_changes_between_members_as_percent_of_their_mean_size": null}, "CCSD(T) on a cluster against r²SCAN+rVV10": {"on_each_member's_sign": {"agree": 5, "disagree": 0}, "on_each_pair's_order": {"agree": 0, "disagree": 0, "too_close_to_tell": 10}, "mean_difference": 0.182, "mean_absolute_difference_as_percent_of_the_mean_size": 89.2, "mean_absolute_difference_in_changes_between_members_as_percent_of_their_mean_size": null}, "RPBE against r²SCAN+rVV10": {"on_each_member's_sign": {"agree": 5, "disagree": 0}, "on_each_pair's_order": {"agree": 0, "disagree": 0, "too_close_to_tell": 10}, "mean_difference": 0.666, "mean_absolute_difference_as_percent_of_the_mean_size": 326.5, "mean_absolute_difference_in_changes_between_members_as_percent_of_their_mean_size": null}}}]}